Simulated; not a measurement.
{"formula": "BaRu6O12", "space_group": "P4/n", "property": "magnetic ground state among collinear orders", "method": {"name": "r²SCAN", "program": "dft", "known_error": "On oxides and halides that come out as metals without a U in our tests, it told rightly whether a magnet has a net moment or is an antiferromagnet in 25 of 44, and gave moments to 32 of 38 that have no magnetic order. Its competing phases and elements may have used one too. Put on one zero, their energies agreed within 0.13 meV per atom in nine of ten, but about one magnetic run in fifty ended in another state."}, "notes": ["The moments are spins alone, and a site's is that within a sphere whose radius is about 0.4 of its atom's shortest bond. That holds only a third to three quarters of a 4d or 5d ion's spin.", "A label such as Ru1 counts that element's sites, in the structure's order.", "Without a U, r²SCAN can turn an insulating oxide or halide with moments into a metal.", "r²SCAN can give a metal moments that are too large, or that the real one lacks, and can choose the wrong order."], "caution": "Some of these results are doubtful; see the notes after them.", "structure": {"origin_choice": 2, "cell": {"a": 9.883, "c": 9.452}, "sites": [["Ba", "2c", 0.25, 0.25, 0.1254], ["Ba", "2c", 0.25, 0.25, 0.7055], ["Ru", "8g", 0.0816, 0.6008, 0.9171], ["Ru", "8g", 0.08, 0.6053, 0.5829], ["Ru", "8g", 0.0817, 0.6037, 0.2502], ["O", "8g", 0.0515, 0.4006, 0.2487], ["O", "8g", 0.0517, 0.4008, 0.5843], ["O", "8g", 0.0543, 0.3965, 0.9168], ["O", "8g", 0.0892, 0.7947, 0.9163], ["O", "8g", 0.0906, 0.7969, 0.2503], ["O", "8g", 0.0927, 0.7975, 0.5832]], "relaxed_in": "r²SCAN", "starting_structure": "a calculated one from the Materials Project"}, "values": {"magnetic_order": "antiferromagnetic", "kind_of_order_is_decided_in_this_method": true, "net_moment_μB_per_formula_unit": 0.0, "site_moments_μB": {"Ru1": [0.76, -0.76], "Ru2": [0.7, -0.7], "Ru3": [0.74, -0.74], "O1": [0.08, -0.08], "O2": [0.08, -0.08], "O3": [0.08, -0.08]}, "list_of_orders": [{"order": "the ground state's order (spins opposed in none of the Ru1–Ru1 pairs at 2.95 Å, none of the Ru2–Ru2 pairs at 3.02 Å, none of the Ru1–Ru3 pairs at 3.02 Å and all of the Ru2–Ru3 pairs at 3.48 Å)", "energy_meV_per_magnetic_atom": -2.8}, {"order": "spins opposed in none of the Ru1–Ru1 pairs at 2.95 Å, none of the Ru2–Ru2 pairs at 3.02 Å, all of the Ru1–Ru3 pairs at 3.02 Å and all of the Ru2–Ru3 pairs at 3.48 Å", "energy_meV_per_magnetic_atom": 0}, {"order": "spins opposed in all of the Ru1–Ru1 pairs at 2.95 Å, none of the Ru2–Ru2 pairs at 3.02 Å, none of the Ru1–Ru3 pairs at 3.02 Å and all of the Ru2–Ru3 pairs at 3.48 Å", "energy_meV_per_magnetic_atom": 0.7}]}, "measured": ["Measurements find no magnetic order, down to 2 K, by magnetometry, on single crystals (quoted by Vera Stimpson et al., Physical Review B, 2018)."], "ground_state": {"method": "r²SCAN", "program": "dft", "energy_above_hull_meV_per_atom": 13}, "notes_on_the_results": {"notes": ["By their coarse meshes of k-points, the list's energies can be several meV off.", "Spins are parallel out to 3.16 Å, and opposed in all of the Ru2–Ru3 pairs at 3.48 Å and in all of the Ru2–Ru2 pairs at 3.49 Å. The spins form alternating (101) layers, 1.1 Å apart.", "This is the lowest state found from 83 collinear starts. The list's distances and energies, per Ru, are from rougher runs with fewer k-points, on the structure relaxed from parallel spins. With the two compared states relaxed and with the full k-points, this state lies 10.5 meV per Ru below the state that parallel spins led to. Some spins of a parallel start turned over by themselves, so there is no relaxed parallel state to compare with. The list leaves out further states, from +1.1 up.", "The ground state leaves out spin–orbit coupling, which is strong on Ru, and can change or remove the moments, and with them the order and any gap."]}}